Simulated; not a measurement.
{"formula": "V4NiRh4", "space_group": "I4/mmm", "property": "plasma frequency and Fermi velocity", "method": {"name": "r²SCAN", "program": "The DFT code and BoltzTraP2 26.3.1", "known_error": "In our tests on 28 metals, its plasma frequencies missed the measured ones by 13% in the median and were mostly too high, most of all in the magnets Fe and FeSn, at 1.7 and 2.6 times the measured."}, "notes": ["BoltzTraP2 interpolated the bands from 5414 irreducible k-points. The sums over the Fermi surface are at 300 K, without spin–orbit coupling, averaged over magnetic domains. The plasma frequency is Drude's, unscreened. All electrons are taken to have one mean free path λ, which isn't calculated. Correlations that make electrons heavier are left out.", "These are the figures of the magnetic order that is given, and can change much with that order.", "The remaining notes are on the crystal's structure and ground state.", "r²SCAN can give a metal moments that are too large, or that the real one lacks, and can choose the wrong order."], "caution": "The crystal's structure or ground state is in some doubt; see the notes after the results.", "values": {"plasma_frequency_eV": 2.43, "rms_fermi_velocity_1e5_m_per_s": 1.69, "resistivity_times_mean_free_path_1e-16_ohm_m2": 15.7, "lowest_plasma_frequency_eV": 2.21, "highest_plasma_frequency_eV": 2.82, "resistivity_times_mean_free_path_along_best_axis_1e-16_ohm_m2": 12.0, "resistivity_times_mean_free_path_along_worst_axis_1e-16_ohm_m2": 18.5}, "structure": {"cell": {"a": 8.128, "c": 3.588}, "sites": [["V", "8i", 0.3227, 0, 0], ["Ni", "2a", 0, 0, 0], ["Rh", "8h", 0.3362, 0.3362, 0]], "relaxed_in": "r²SCAN", "starting_structure": "a calculated one from the Alexandria database"}, "ground_state": {"method": "r²SCAN", "program": "dft", "energy_above_hull_meV_per_atom": 84, "magnetic_order": "antiferromagnetic"}, "notes_on_the_results": {"notes": ["The plasma frequency is 2.21 eV in the ab plane and 2.82 along c, with a root mean square of 2.43. On their own k-mesh, these sums have 1.04 states per eV and atom at the Fermi level.", "The resistivity times λ is 18.5 × 10⁻¹⁶ Ω m² in the ab plane and 12.0 along c, with a harmonic mean of 15.7.", "The remaining notes are on the crystal's structure and ground state.", "In its magnetic order, a distortion strains the crystal by up to 0.3% and shifts atoms by up to 0.01 Å, which is averaged out in the structure that is given."]}, "run_times": {"this_property": ["r²SCAN single point with band energies, 31 runs (18 atoms, 640 k-points, spin-polarised): from 66 s (bands at 97 k-points) to 3.5 min (bands at 318 k-points) on 16 vCPUs, summing to 63 min.", "BoltzTraP2, band interpolation and Boltzmann transport, 4 runs (18 atoms, 26 bands): from 6 s (97 irreducible k-points) to 26 s (1,904 irreducible k-points) on 4 vCPUs (Intel Xeon), summing to 46 s.", "BoltzTraP2, band interpolation and Boltzmann transport (18 atoms, 26 bands, 5,414 irreducible k-points): 2.5 min on 32 vCPUs (AMD EPYC).", "Together these used 18 vCPU-hours."]}}